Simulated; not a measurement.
{"formula": "LiMgAlF6", "space_group": "P321", "property": "second-order optical susceptibility", "method": {"name": "r²SCAN perturbation theory to third order, for the electrons at low frequency with the ions held", "program": "The DFT code, with our own scripts for the figures over directions", "known_error": "In our tests on 17 crystals with gaps over 1.5 eV in r²SCAN, a main entry was typically 15% from the one measured with infrared light and at worst 3 times it, in NaNO₂, and small entries were far rougher."}, "notes": ["The response has local fields but no excitons, and keeps r²SCAN's own gap, which is about 9.0 eV on its k-mesh, though a mesh can miss the band edges.", "d is half of χ⁽²⁾, in Voigt's notation with x along a and z along c. Symmetry, and Kleinman's at low frequency, gives the entries that aren't listed, and all change sign in the inverted crystal.", "A powder's d is Kurtz and Perry's root mean square over orientations, which ignores phase matching. The largest d is a size, without its sign.", "Miller's ratio is the powder's d over the cube of the mean linear susceptibility.", "The remaining notes are on the crystal's structure and ground state.", "The gap of a halide in r²SCAN is typically 25 to 35% too narrow, by our tests."], "structure": {"cell": {"a": 8.298, "c": 4.508}, "sites": [["Li", "3e", 0.298, 0, 0], ["Mg", "3f", 0.6404, 0, 0.5], ["Al", "1b", 0, 0, 0.5], ["Al", "2d", "1/3", "2/3", 0.0048], ["F", "6g", 0.0959, 0.8862, 0.2801], ["F", "6g", 0.1268, 0.5516, 0.2332], ["F", "6g", 0.2189, 0.7595, 0.7784]], "relaxed_in": "r²SCAN", "starting_structure": "a calculated one from the Materials Project"}, "values": {"powder_d_pm_per_V": 0.01, "largest_d_with_pump_and_harmonic_polarised_alike_pm_per_V": 0.01, "light_polarised_for_that_d": "along a", "d_pm_per_V": {"d11": 0.01}, "refractive_indices_for_light_polarised": {"across c": 1.404, "along c": 1.397}, "miller_ratio_pm_per_V": 0.011}, "ground_state": {"method": "r²SCAN", "program": "dft", "energy_above_hull_meV_per_atom": 0, "magnetic_order": "none"}, "run_times": {"this_property": ["r²SCAN DFPT Raman tensors and χ⁽²⁾ with their ground state (27 atoms, 16 k-points, 45-point k-mesh for the density and further k-points of its own for the field's response): 44 s on 16 vCPUs (AMD EPYC)."]}}